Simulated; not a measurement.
{"property": "migration barrier of a dopant or an impurity", "host": "ZnSe", "host_structure": "zinc-blende", "guest": "As", "defect": "interstitial As", "charge": -1, "unpaired_electrons": 0, "choice_of_charge": "A rough first look in r²SCAN tried the charges +3, +1, 0 and −1. This one was taken as the lowest of those over part of the gap. It needn't be the stable one at a given Fermi level.", "definition": "The highest point of the lowest path that was found on which the guest can travel without end in at least one direction, counted from the defect's lowest form (a form is a relaxed local minimum), at a fixed charge and spin. As for diffusion in equilibrium, the path needn't pass through that form, though a guest that starts there has to get out of it first. The guest may take a host atom's site while that atom stays beside it (within 3.3 Å for the lowest form, unless the path has a lower one, and about 4.7 Å on the way, or 0.3 Å more in the larger cell). It leaves out the energy to form the defect, and any trapping at others.", "method": "Plane-wave PAW DFT in our DFT code, on the host's r²SCAN lattice, with the supercell fixed and all atoms free. Forms were relaxed from many starts and joined by climbing-image elastic bands, in r²SCAN at 420 eV, in 64 sites with 2×2×2 k-points. The search then went on from its low forms and hops in 128 sites with one mean-value k-point. In all it took 101 relaxations and 56 bands in r²SCAN. r²SCAN's barrier is from single points on the deciding structures, at 520 eV with 2×2×2 k-points. HSE06's adds to each of those the change from r²SCAN to HSE06 in the 64-site cell, where both relaxed the forms and the bands. HSE06 had no search of its own. The barrier has no spin polarisation. Single points at 420 eV, with the searches' k-points, then tested the lowest form and the highest saddle against r²SCAN's triplet and, if that lay under 2.5 eV above, against a start with opposite spins. Warnings about magnetism can come from those. A charged cell has a uniform background, and no correction, which would nearly cancel in a barrier. There is no zero-point, thermal, spin–orbit or added dispersion term.", "known_errors": "Against measured barriers of interstitials, r²SCAN missed 13 in covalent semiconductors, mostly silicon, by 0.11 eV on average (at worst 0.75 too low); 5 of H, Li and He in TiO₂, SnO₂ and In₂O₃ by 0.42 eV on average (at worst 1.15 too low); and 10 loosely measured ones, most in nitrides, by 0.43 eV on average (at worst 1.15 too low). HSE06 did about as well. None was of a halogen or in HfO₂, ZrO₂ or Al₂O₃, and a measured barrier can include trapping or be along a harder direction. The search can miss a lower form or path. A second one, with other random starts and twice the effort, moved 3 of 97 barriers by over 0.1 eV. VASP, on the same structures, came within 0.02 eV of 18 r²SCAN barriers of closed-shell defects in hosts with a gap, on average, and 0.11 at worst.", "doubts": ["Some of these results are doubtful; see the notes after them."], "migration_barrier_eV": {"r2SCAN": 0.76, "HSE06": 0.81}, "r2SCAN_barrier_is_for_travel": "in all three dimensions, to within about 0.05 eV", "directions": {"about": "These are r²SCAN's as relaxed, and those by extent count from form A. Directions and planes are in the conventional cell, and stand for their equivalents, which together may span more dimensions than one path does. All but the lowest had a lighter search, and so are upper bounds.", "r2SCAN_barriers_by_extent_of_travel_eV": {"in all three dimensions": 0.83}}, "path": {"about": "Structures and energies here are r²SCAN's as relaxed, before the final single points, and energies count from form A. A letter stands for all of a form's copies by symmetry, and a hop may be taken either way. Up to five of the lowest forms are listed, with those on the path. Other atoms than those named may lie well off their sites. A hop's end can differ from its form's energy, since with few k-points the copies do, and since nearly alike structures count as one form.", "forms": {"A": {"r2SCAN_energy_eV": 0.0, "is": "As 0.9 Å from a site of Se, with a displaced Se atom 2.4 Å from it. Nearest to the guest are 3 Zn at 2.33 to 2.39 Å and 1 Se at 2.35 Å."}, "B": {"r2SCAN_energy_eV": 0.02, "is": "As on a site of Se, with a displaced Se atom 2.8 Å from it. Nearest to the guest are 4 Zn at 2.36 to 2.46 Å and 1 Se at 2.82 Å."}, "C": {"r2SCAN_energy_eV": 0.15, "is": "As 0.8 Å from a site of Se, with a displaced Se atom 2.3 Å from it. Nearest to the guest are 1 Se at 2.33 Å and 3 Zn at 2.35 to 2.42 Å."}, "D": {"r2SCAN_energy_eV": 0.33, "is": "As between the sites. Nearest to the guest are 2 Zn at 2.30 to 2.49 Å and 2 Se at 2.59 to 2.60 Å."}, "E": {"r2SCAN_energy_eV": 0.49, "is": "As 0.3 Å from a site of Se, with a displaced Se atom 2.6 Å from it. Nearest to the guest are 4 Zn at 2.37 to 2.57 Å and 1 Se at 2.64 Å."}}, "hops": [{"hop": 1, "between": ["A", "A"], "largest_moves": "As by 1.4 Å and Se by 1.2 Å", "r2SCAN_energies_along_it_eV": [0.0, 0.06, 0.39, 0.84, 0.45, 0.2, 0.16], "is_the_highest": true}, {"hop": 2, "between": ["A", "A"], "largest_moves": "As by 2.5 Å, Se by 1.6 Å and Se by 1.6 Å", "r2SCAN_energies_along_it_eV": [0.0, 0.11, 0.42, 0.51, 0.42, 0.25, 0.06, 0.0]}, {"hop": 3, "between": ["A", "A"], "largest_moves": "Se by 1.9 Å", "r2SCAN_energies_along_it_eV": [0.0, 0.03, 0.15, 0.17, 0.1, 0.08]}], "a_sequence_of_hops_that_repeats": [1, 2, 3], "at_the_highest_saddle": "Nearest to the guest are 2 Zn at 2.28 to 2.32 Å and 1 Se at 2.31 Å."}, "r2SCAN_as_relaxed_by_sites_in_the_supercell_eV": {"64": 0.74, "128": 0.83, "64, for the larger cell's form and saddle": 0.78}, "structures": {"about": "The cells are the host's r²SCAN ones. The atoms are those within 4.5 Å of the guest, in Å from it, as r²SCAN relaxed them. The saddle needn't lie beside the lowest form.", "space_group": "F-43m (216)", "conventional_cell_ang": [[5.666, 0.0, 0.0], [0.0, 5.666, 0.0], [0.0, 0.0, 5.666]], "supercell_ang": [[0.0, 11.332, 11.332], [11.332, 0.0, 11.332], [11.332, 11.332, 0.0]], "lowest_form": ["As 0.00 0.00 0.00", "Zn -1.97 0.88 0.88", "Se -0.18 -1.66 -1.66", "Zn 1.12 1.03 -1.84", "Zn 1.12 -1.84 1.03", "Se -0.41 2.31 2.30", "Se 2.59 2.45 -0.48", "Se 2.59 -0.48 2.45", "Zn 1.03 0.91 3.72", "Zn 1.03 3.72 0.91", "Zn -2.25 -2.31 -2.31", "Se -0.40 -3.33 2.28", "Se -0.40 2.29 -3.33", "Se -3.32 2.31 -0.56", "Se -3.32 -0.56 2.31", "Zn 3.89 0.93 0.93", "Se 2.45 -0.48 -3.36", "Se 2.45 -3.36 -0.48"], "highest_saddle": ["As 0.00 0.00 0.00", "Zn -1.53 1.62 0.49", "Se 0.47 -0.51 -2.20", "Zn 1.59 -1.51 0.74", "Zn 1.58 1.52 -2.64", "Se -2.85 0.05 1.94", "Se 0.02 2.90 1.95", "Zn -1.53 -1.60 -2.70", "Se 0.08 -2.98 2.01", "Se 3.04 -0.02 2.03", "Zn -1.37 -1.41 3.23", "Zn 1.47 1.41 3.26", "Se -2.74 -2.82 -0.98", "Se 2.86 2.77 -0.97", "Se 2.86 -2.81 -0.95", "Se -2.86 2.91 -1.02", "Zn -4.14 -1.38 0.45", "Zn 1.43 4.19 0.46", "Zn -1.31 -4.23 0.46"]}, "notes_on_the_results": {"doubts": ["In r²SCAN, at the highest saddle, a mostly filled level lies 0.18 eV above the host's conduction edge, so with that method's gap the defect may not hold this charge there."]}, "warnings_in_any_run_including_those_set_aside": {"cutoff_below_recommended": "The cutoff of 420 eV is below the recommended 500 eV.", "neb_end_point": "The first end point is at least 0.034 eV higher than another geometry on the same side of the energy maximum, so the barrier from this end point is underestimated.", "lost_moment": "An atom or the cell lost its initial magnetic moment."}, "run_times": ["a first look at one charge, with several r²SCAN relaxations side by side, in our DFT code (65 atoms): 1,045 s on 16 vCPUs (AMD EPYC).", "a stretch of the search, which is many r²SCAN relaxations and elastic bands, in our DFT code, 5 runs (65 to 129 atoms): 5,134 to 6,360 s each on 16 vCPUs (AMD EPYC).", "r²SCAN single point, in our DFT code, 2 runs (65 atoms): 73 to 74 s each on 16 vCPUs (AMD EPYC).", "r²SCAN single point, at the higher cutoff and on the finer mesh, in our DFT code, 5 runs (129 atoms): 229 to 260 s each on 16 vCPUs (AMD EPYC).", "relaxations in r²SCAN and then in HSE06, in our DFT code, 3 runs (65 atoms): 341 to 405 s each on 16 vCPUs (AMD EPYC).", "elastic bands in r²SCAN and then in HSE06, with their ends' relaxations, in our DFT code, 2 runs (65 atoms): 1,772 to 2,547 s each on 16 vCPUs (AMD EPYC).", "HSE06 single point, in our DFT code (65 atoms): 237 s on 16 vCPUs (AMD EPYC).", "r²SCAN single points that test a closed shell against spin-polarised states, in our DFT code (129 atoms): 549 s on 16 vCPUs (AMD EPYC).", "r²SCAN and HSE06 single points that test a closed shell against spin-polarised states, in our DFT code, 2 runs (65 atoms): 1,426 to 2,095 s each on 16 vCPUs (AMD EPYC)."]}